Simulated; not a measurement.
{"formula": "RbAl2F7", "space_group": "P2/m", "property": "relaxed structure and formation energy", "method": {"name": "r²SCAN", "program": "dft", "known_error": "On oxides and halides in our tests, it missed measured formation enthalpies by 0.07 eV per atom and volumes by 1% on average. Its competing phases and elements may have used any of our builds. Put on one zero, their energies agreed within 0.13 meV per atom in nine of ten, but about one magnetic run in fifty ended in another state."}, "notes": ["A learned potential took the relaxation's first steps, and DFT finished it. No distortion of lower symmetry was looked for, except any that an order of spins or orbitals brings, so the crystal may be unstable against one.", "The hull is built from a list of measured and predicted phases of these elements, in the same method. Most of those were relaxed by a learned potential and then loosely by DFT, which in a few left the potential's cell as it was.", "A label such as F1 counts that element's sites, in the structure's order.", "The formation energy is relative to bcc Rb, fcc Al and F₂ molecules.", "Our list of phases has no other structure of this formula, so none was compared.", "The gap of a halide in r²SCAN is typically 25 to 35% too narrow, by our tests."], "structure": {"cell": {"a": 5.811, "b": 3.645, "c": 6.78, "beta": 102.46}, "sites": [["Rb", "1a", 0, 0, 0], ["Al", "2n", 0.3111, 0.5, 0.6073], ["F", "1f", 0, 0.5, 0.5], ["F", "2m", 0.3082, 0, 0.5949], ["F", "2n", 0.2737, 0.5, 0.8511], ["F", "2n", 0.3652, 0.5, 0.3438]], "relaxed_in": "r²SCAN", "before_relaxation": {"source": "a calculated one from the Alexandria database", "space_group": "P2/m", "cell": {"a": 5.892, "b": 3.692, "c": 6.762, "beta": 103.31}, "sites": [["Rb", "1a", 0, 0, 0], ["Al", "2n", 0.3126, 0.5, 0.6094], ["F", "1f", 0, 0.5, 0.5], ["F", "2m", 0.3091, 0, 0.5963], ["F", "2n", 0.2753, 0.5, 0.856], ["F", "2n", 0.3633, 0.5, 0.341]]}}, "values": {"formation_energy_eV_per_atom": -3.699, "energy_above_hull_meV_per_atom": 42, "cohesive_energy_eV_per_atom": 5.11, "band_gap_eV": 7.86, "gap_is_direct": false, "least_direct_gap_eV": 7.91, "density_g_per_cm3": 3.23, "volume_Å3_per_atom": 14.02, "magnetic_order": "none", "dimensions_of_bonding": 3, "is_polar": false, "nearest_neighbours_Å": {"Al–F": 1.71, "Rb–F": 2.75}, "neighbours": {"Rb": "8 F (4 at 2.75 and 4 at 3.33 Å) [2 more F at 3.59 Å]", "Al": "6 F at 1.71 to 1.88 Å [AlF₆ octahedron, angles 78 to 99°]", "F1": "2 Al at 1.80 Å (180° apart)", "F2": "2 Al at 1.82 Å (175° apart)", "F3": "1 Al at 1.71 Å and 2 Rb at 2.75 Å", "F4": "2 Al at 1.84 and 1.88 Å (102° apart) and 2 Rb at 3.33 Å"}, "shortest_distances_of_other_pairs_Å": {"Al–Al": 2.88, "Rb–Rb": 3.64, "Rb–Al": 3.97}, "lowest_mixture_of_other_formulas": [{"formula": "RbAlF4", "space_group": "Pmmn", "share_of_atoms": 0.6, "formation_energy_eV_per_atom": -3.654, "structure_is_from": "the Materials Project"}, {"formula": "AlF3", "space_group": "R-3c", "share_of_atoms": 0.4, "formation_energy_eV_per_atom": -3.87, "structure_is_from": "the Materials Project"}], "energy_above_that_mixture_meV_per_atom": 42}, "notes_on_the_results": {"notes": ["Through its 6 F, Al shares an edge with 1 Al, and corners with 3 Al (Al–F–Al 175 to 180°). That count leaves out Rb.", "The relaxed crystal is itself among the listed phases, one from Alexandria.", "No moments survive from a start with parallel spins.", "The band gap is indirect, from the zone-boundary point k = (0.5, 0.5, −0.5) to Γ. The least direct gap lies at Γ. Here k is in the reciprocal axes of the conventional cell."]}, "run_times": {"relaxation_and_ground_state": ["The learned potential PET-MAD, first guess at the structure, which DFT may not use (10 atoms): 10 s on 4 vCPUs (Intel Xeon).", "r²SCAN single point, 2 runs (10 atoms): 10 s (72 k-points, spin-polarised) and 15 s (280 k-points) on 4 vCPUs (Intel Xeon 6975P-C).", "r²SCAN relaxation (10 atoms, 72 k-points, 6 steps): 8 s on 4 vCPUs (Intel Xeon 6975P-C).", "r²SCAN single point with band energies, 3 runs (10 atoms, 72 k-points): from 5 s (bands at 11 k-points) to 12 s (bands at 134 k-points) on 4 vCPUs (Intel Xeon 6975P-C), summing to 28 s.", "Together these used 4.7 vCPU-minutes."]}}